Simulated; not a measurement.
{"formula": "TlMnF4", "space_group": "C2/c", "property": "orbital make-up of the electronic states", "method": {"name": "r²SCAN+U (U = 1.7 eV on Mn), with Löwdin's projections of the states", "program": "our DFT code", "known_error": "In our tests on eleven compounds of Cr to Ni, VASP's U, which acts on other orbitals than our DFT code's, gave the d states 1 to 9 points more of the valence edge, in one made the lowest empty state another band's, and moved the d states' centre up by up to 0.4 eV and the anion's p down by up to 0.6 in the five where those were compared, while another choice of orbitals often changes a share by 10 to 60% of itself."}, "notes": ["Our DFT code projects the states on free atoms' orbitals, made orthogonal by Löwdin's method, and our own script averages over energy, so counts and shares are approximate.", "A shell's centre is the mean energy of the middle 80% of its filled states, over all its element's atoms, and its marks are the means around their 10% and 90% points. Its count includes its share of the bonds, so a formally empty shell has one too.", "What a shell has below the lowest energy that is counted, as in the 2s bands of N, O and F, is left out, so its count can be short.", "Energies are from the valence-band top, and states are counted down to −12 eV, or −17 for Tl 6s. A shell may have gaps between its marks, so its centre is a mean and needn't be a level. Weight in a distant band can pull a mark far out, and the centre too.", "The U lowers the filled states of the shell that it acts on and raises the empty ones, so these figures depend on its size.", "The shares of the highest filled and the lowest empty state are means over any states that are degenerate with them. Those within 0.3 eV can differ, since a flatter band nearby can outweigh that state.", "The rest of the states lies in shells that aren't named, such as most elements' outer s, or in no orbital, as between the atoms. Most metals' empty p shells aren't projected on, so their neighbours' counts and shares take in part of that weight.", "These states are calculated without spin–orbit coupling, which would split Tl 6p.", "The remaining notes are on the crystal's structure and ground state.", "In our tests on five chlorides and bromides, the gap in r²SCAN with a U was up to 1.5 eV too narrow. We have tested no fluoride, whose gap may be several eV too narrow.", "r²SCAN+U can choose the wrong magnetic order, or give one to a crystal that really has none."], "caution": "The crystal's structure or ground state is in some doubt; see the notes after the results.", "structure": {"cell": {"a": 13.368, "b": 5.402, "c": 5.414, "beta": 111.93}, "sites": [["Tl", "4e", 0, 0.229, 0.25], ["Mn", "4c", 0.25, 0.25, 0], ["F", "8f", 0.1098, 0.3537, 0.9089], ["F", "8f", 0.2082, 0.0686, 0.6826]], "relaxed_in": "r²SCAN+U (U = 1.7 eV on Mn)", "starting_structure": "a calculated one from the Materials Project"}, "values": {"filled_shells": {"Tl 6s": {"electrons_per_atom": 1.8, "centre_eV": -2.36, "lower_mark_eV": -5.4, "upper_mark_eV": -0.8}, "Tl 6p": {"electrons_per_atom": 0.4, "centre_eV": -3.7, "lower_mark_eV": -5.6, "upper_mark_eV": -1.5}, "Mn 3d": {"electrons_per_atom": 4.8, "centre_eV": -3.6, "lower_mark_eV": -5.9, "upper_mark_eV": -1.0}, "F 2p": {"electrons_per_atom": 5.6, "centre_eV": -3.73, "lower_mark_eV": -5.6, "upper_mark_eV": -2.1}}, "shares_within_0.3_eV_of_the_valence_band_top_percent": {"Mn 3d": 51, "F 2p": 40, "Tl 6s": 4, "the rest": 4}, "shares_within_0.3_eV_of_the_conduction_band_bottom_percent": {"Mn 3d": 62, "F 2p": 32, "Tl 6p": 2, "Tl 6s": 1, "the rest": 4}, "shares_of_the_highest_filled_state_percent": {"Mn 3d": 54, "F 2p": 40, "Tl 6p": 1, "the rest": 5}, "shares_of_the_lowest_empty_state_percent": {"Mn 3d": 63, "F 2p": 30, "Tl 6p": 3, "the rest": 4}, "other_spins_edge_below_the_valence_band_top_eV": 0.77, "other_spins_edge_above_the_conduction_band_bottom_eV": 1.89, "top_and_bottom_have_opposite_spins": false}, "ground_state": {"method": "r²SCAN+U", "program": "our DFT code", "energy_above_hull_meV_per_atom": 0, "magnetic_order": "ferromagnetic", "kind_of_order_is_decided_in_this_method": false}, "notes_on_the_results": {"notes": ["The remaining notes are on the crystal's structure and ground state.", "The magnetic order is undecided, since the lowest states are too close to rank with confidence.", "The gap depends on the order: in r²SCAN+U and on the same k-points, another state, with opposed spins and no net moment, has a gap that is 0.13 eV wider.", "The electrons with a U may settle in several states, and this is the lowest that a search found in this cell."]}, "run_times": {"this_property": ["Our DFT code, r²SCAN+U single point with density of states (12 atoms, 5×5×5 k-mesh, 11×11×11 k-mesh for the density of states, spin-polarised): 53 s on 16 vCPUs (AMD EPYC)."]}}